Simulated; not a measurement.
{"material": "amorphous Ge₂₃Sb₁₁Ag₁₀Te₅₆", "family": "selector and phase-change alloys", "design": {"base": "Te", "second": "Ag", "second_percent": 10, "third": "Sb", "third_percent": 11, "fourth": "Ge", "fourth_percent": 23}, "nominal_atomic_percent": {"Ag": 10.0, "Ge": 23.0, "Sb": 11.0, "Te": 56.0}, "method": "One cell of this glass, which learned potentials quenched from the melt and DFT then relaxed. One cell's values scatter about the glass's. The melts were cooled under a load, which was chosen to bring six trial glasses near their measured densities. So fast a quench leaves more disorder than a real glass has, and the composition may really crystallise or unmix. VASP then calculated the cells in r²SCAN+rVV10 at one k-point, without spin. A cell counts as relaxed if no force is over 0.15 eV/Å. A learned potential proposes how the ions follow a strain or a field, and directions in which it slides are pinned. That can leave one cell's modulus a fifth too high. The moduli are Voigt's averages, an upper bound. Neighbours are counted within 0.4 Å of the sum of their covalent radii but not across four-membered rings, and their means are over the atoms. The mean bond length averages each kind of bond's median. The formation energy is from the elements' crystals and molecules, whose runs had their own cutoff and k-meshes, with no correction. The electrons' responses are plain r²SCAN's. The spectrum is of independent electrons on a finer mesh, with the empty bands raised by HSE06's shift. Tauc's line is fitted where α is 100,000 to 400,000 per cm. The index is at 1550 nm, from that spectrum alone. The index leaves out the defects' absorption, below the Tauc gap or under 0.25 eV in r²SCAN. A nearly gapless cell's index can be a fifth from the others'.", "check_against_measurements": {"summary": "Against measurements on chalcogenide films and glasses, this method's mean error, and its root-mean-square error in a change, were: density 3% low and 4% (32 cases, and 1 with no value); Young's modulus 14% low and 20% (32 cases); index 7% high and 11% (18 cases); dielectric constant κ 4% high and 24% (8 cases, and 2 with no value); Tauc gap 22% low and 29% (27 cases). Over amorphous materials of all sorts, they were 1% high and 2% for 50 bond lengths, and 1% high and 13% for 53 coordination numbers. Between like materials the Tauc gap did no better than predicting no change. There were too few cases to judge dielectric constant κ. No formation energy or thermal conductivity was compared.", "properties": {"density": {"bar": "met", "least_change_taken_as_resolved": "10%"}, "Young's modulus": {"bar": "missed, with an error in a change of 20%, against a bar of 13% and 44% for predicting no change", "least_change_taken_as_resolved": "22%"}, "refractive index": {"bar": "missed, with an error in a change of 11%, against a bar of 3.5% and 22% for predicting no change", "least_change_taken_as_resolved": "13%"}, "mean bond length": {"bar": "missed, with an error in a change of 2.7% among films, against a bar of 2% and 22% for predicting no change", "least_change_taken_as_resolved": "4%"}, "mean coordination number": {"bar": "missed, with an error in a change of 13% (15% among films), against a bar of 10% and 69% for predicting no change", "least_change_taken_as_resolved": "17%"}}, "failed": {"Tauc gap, between like materials": "an error in a change of 29%, against a bar of 9% and 24% for predicting no change"}}, "atoms_in_the_cell": {"Ag": 10, "Ge": 23, "Sb": 12, "Te": 57}, "density_g_per_cm3": 5.844, "youngs_modulus_gpa": 22.648, "mean_coordination": 3.255, "mean_bond_length_angstrom": 2.799, "formation_energy_ev_per_atom": 0.038, "bulk_modulus_gpa": 20.332, "shear_modulus_gpa": 8.616, "failures": [], "structure_from_the_learned_potential": {"cubic_cell_side_angstrom": 14.655, "positions_angstrom": {"Ag": [[0.517, 13.452, 8.091], [4.051, 0.741, 7.975], [3.615, 12.076, 10.354], [9.069, 2.823, 11.768], [11.788, 12.566, 11.468], [0.134, 14.614, 14.514], [13.851, 2.662, 9.862], [14.495, 13.407, 10.91], [3.96, 3.934, 0.654], [10.393, 14.181, 4.826]], "Ge": [[7.883, 10.868, 8.433], [9.543, 9.074, 9.236], [7.68, 3.107, 0.958], [9.846, 4.509, 6.746], [7.871, 13.947, 1.775], [14.255, 14.565, 4.343], [7.175, 5.245, 4.607], [8.245, 6.063, 1.226], [13.759, 8.809, 0.213], [6.929, 3.503, 8.371], [12.075, 0.841, 9.164], [0.629, 10.742, 8.752], [12.262, 11.88, 5.486], [12.664, 5.054, 12.678], [2.164, 11.404, 14.412], [0.815, 5.552, 0.679], [10.818, 6.96, 4.486], [13.275, 1.677, 5.764], [8.061, 14.137, 9.491], [2.983, 9.225, 0.863], [14.144, 7.873, 6.169], [0.331, 7.261, 3.633], [4.025, 11.451, 7.829]], "Sb": [[8.057, 6.437, 13.038], [9.766, 9.099, 13.668], [14.529, 6.883, 10.228], [0.219, 3.515, 13.517], [3.221, 7.835, 8.571], [1.489, 3.508, 5.182], [4.418, 4.475, 8.309], [7.174, 9.547, 2.673], [6.136, 12.758, 4.936], [11.293, 1.408, 14.545], [3.931, 0.533, 12.404], [5.609, 7.907, 13.872]], "Te": [[0.086, 11.157, 12.653], [2.273, 14.58, 10.101], [1.971, 9.748, 10.906], [5.141, 6.719, 6.811], [2.492, 1.598, 14.519], [12.387, 9.312, 4.488], [6.354, 4.297, 12.158], [12.616, 5.563, 6.436], [4.772, 11.355, 2.899], [6.62, 12.138, 10.431], [13.175, 9.037, 8.65], [8.167, 13.555, 13.904], [7.254, 10.392, 14.641], [2.358, 5.454, 2.816], [0.3, 12.363, 5.551], [12.353, 5.007, 10.017], [12.543, 12.755, 14.068], [6.124, 10.215, 6.544], [8.859, 12.14, 3.351], [1.393, 12.961, 1.624], [9.254, 1.408, 2.391], [12.496, 12.919, 8.843], [8.856, 13.056, 7.277], [7.693, 2.825, 5.975], [7.495, 7.497, 10.136], [5.581, 2.777, 2.553], [5.32, 14.474, 2.371], [10.064, 0.401, 10.912], [1.405, 4.118, 11.032], [10.485, 4.089, 13.829], [1.762, 1.201, 3.524], [13.402, 1.103, 12.347], [8.701, 7.071, 6.163], [1.223, 5.945, 7.81], [9.101, 4.506, 9.436], [9.762, 10.729, 11.372], [12.367, 13.328, 3.057], [13.455, 2.041, 1.563], [1.632, 7.576, 13.821], [3.568, 13.425, 6.138], [12.418, 7.693, 12.633], [2.223, 9.71, 6.712], [0.968, 9.62, 2.627], [5.442, 9.086, 11.115], [0.51, 1.837, 7.523], [4.247, 12.478, 13.205], [7.097, 1.499, 13.464], [5.879, 6.883, 2.194], [13.013, 3.728, 4.104], [6.208, 1.313, 9.6], [10.903, 1.479, 6.772], [11.46, 10.577, 0.814], [3.926, 5.55, 13.091], [9.804, 8.119, 2.099], [13.171, 6.49, 1.682], [9.466, 4.662, 3.196], [4.15, 2.839, 6.056]]}}, "structure_relaxed_by_dft": {"cubic_cell_side_angstrom": 14.832, "positions_angstrom": {"Ag": [[0.385, 13.493, 8.332], [3.822, 0.587, 8.141], [3.84, 12.171, 10.308], [8.984, 2.851, 11.96], [11.656, 12.93, 11.656], [0.056, 0.039, 0.005], [13.76, 2.551, 9.837], [14.46, 13.583, 11.063], [4.608, 3.465, 0.089], [10.606, 14.223, 4.832]], "Ge": [[7.857, 10.95, 8.599], [9.572, 9.082, 9.162], [7.973, 2.999, 0.993], [9.975, 4.58, 6.797], [8.127, 14.059, 1.82], [14.385, 0.044, 4.379], [7.175, 5.38, 4.654], [8.171, 6.565, 1.36], [13.845, 8.975, 0.341], [7.066, 3.518, 8.31], [12.02, 0.74, 9.15], [0.699, 10.849, 8.921], [12.392, 12.185, 5.609], [12.966, 5.048, 12.96], [2.185, 11.55, 14.487], [0.8, 5.632, 0.954], [10.914, 7.089, 4.453], [13.348, 1.741, 5.866], [7.959, 14.268, 9.605], [2.969, 9.472, 0.97], [14.294, 7.929, 6.224], [0.474, 7.632, 3.727], [3.982, 11.673, 7.716]], "Sb": [[7.926, 6.36, 13.415], [9.994, 9.033, 13.681], [0.04, 7.05, 10.423], [0.396, 3.397, 13.923], [3.44, 8.07, 8.405], [1.472, 3.62, 5.414], [4.593, 4.62, 8.325], [7.166, 9.816, 2.692], [6.253, 12.935, 4.997], [11.5, 1.453, 14.535], [4.031, 0.389, 12.496], [5.668, 8.205, 13.95]], "Te": [[0.144, 11.267, 12.667], [2.257, 14.514, 10.275], [2.2, 9.843, 10.953], [4.782, 6.583, 6.333], [2.668, 1.401, 14.708], [12.437, 9.486, 4.85], [6.197, 4.166, 12.567], [12.757, 5.666, 6.652], [4.829, 11.507, 2.963], [6.666, 12.205, 10.698], [13.462, 9.033, 8.774], [8.614, 13.61, 14.143], [7.32, 10.446, 14.68], [2.376, 5.79, 3.126], [0.258, 12.732, 5.707], [12.771, 5.058, 10.275], [12.826, 12.877, 14.104], [6.155, 10.368, 6.597], [9.023, 12.243, 3.45], [1.446, 13.099, 1.585], [9.606, 1.302, 2.349], [12.51, 12.993, 9.015], [8.887, 13.135, 7.457], [7.814, 2.927, 5.885], [7.689, 7.375, 10.166], [5.732, 2.771, 2.52], [5.556, 14.704, 2.373], [10.007, 0.44, 10.937], [1.945, 4.365, 11.572], [10.615, 4.121, 13.87], [1.719, 1.408, 3.609], [13.774, 1.253, 12.44], [8.776, 7.078, 6.18], [1.384, 6.152, 8.062], [9.231, 4.416, 9.47], [10.072, 10.631, 11.382], [12.627, 13.469, 3.041], [13.544, 2.188, 1.49], [1.528, 7.728, 14.191], [3.621, 13.653, 6.006], [12.63, 7.71, 12.929], [2.107, 9.874, 6.702], [0.923, 10.1, 2.702], [5.676, 9.038, 11.18], [0.444, 1.824, 7.635], [4.388, 12.589, 13.494], [7.225, 1.197, 13.638], [5.795, 7.199, 2.36], [13.161, 3.929, 4.36], [6.166, 1.343, 9.52], [10.937, 1.349, 6.728], [11.451, 10.805, 0.628], [3.661, 5.685, 13.368], [9.941, 8.375, 2.128], [13.366, 6.755, 1.995], [9.296, 4.79, 2.951], [4.089, 2.739, 6.31]]}}, "run_times": ["melt and quench on the learned potential PET-MAD-S 1.6 (with VASP's single points, to correct its pressure), 6 runs (98 to 102 atoms): 3,765 to 4,215 s each on 4 vCPUs (AMD EPYC, Intel Xeon).", "r²SCAN+rVV10 relaxation in VASP, 6 runs (98 to 102 atoms): 430 to 1,733 s each on 16 vCPUs (AMD EPYC, Intel Xeon).", "r²SCAN response to a field in VASP, with no result, 3 runs: 159 to 13,505 s each on 16 vCPUs (AMD EPYC, Intel Xeon).", "r²SCAN+rVV10 elastic constants in VASP, 6 runs (98 to 102 atoms): 586 to 1,242 s each on 16 vCPUs (AMD EPYC, Intel Xeon).", "HSE06 levels in VASP, 4 runs (98 to 102 atoms): 194 to 352 s each on 16 vCPUs (AMD EPYC, Intel Xeon).", "r²SCAN optical spectrum in VASP, 4 runs (98 to 102 atoms): 651 to 1,190 s each on 16 vCPUs (AMD EPYC, Intel Xeon).", "r²SCAN response to a field in VASP (98 atoms): 3,785 s on 16 vCPUs (AMD EPYC).", "r²SCAN+rVV10 force constants in VASP (98 atoms): 636 s on 16 vCPUs (AMD EPYC)."]}